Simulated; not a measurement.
{"formula": "CaIn2S4", "space_group": "Cccm", "property": "point defect", "of": {"defect": "interstitial H"}, "method": {"name": "HSE06 supercell at one k-point, with the atoms held where r²SCAN left them after a search in PBEsol, and corrected for its size", "program": "VASP 6.6.1, with our DFT code for the band gap and the permittivities, and pydefect 0.10.1 for the correction", "known_error": "Hydrogen's levels were 0.09 eV from measured ones on average in eight semiconductors, though in wide gaps it came out deep where a shallow state is also seen."}, "notes": ["Charges from +1 to −1 were calculated, in a supercell of 56 atoms whose images lie 12.1 Å apart. There, at one mean-value k-point, away from Γ, VASP relaxed eleven defect structures with PBEsol, and then, with r²SCAN, the best at each charge that the defect held. A relaxation stops, often at its first step in the second functional, once it is predicted to gain under 4 meV more in the first or 8 meV in the second, and that gain is counted. One that runs out of steps may have up to 50 meV left. The size correction (after Kumagai and Oba) uses a static permittivity of 10.2 to 14.9 by axis.", "Only its likeliest places were calculated, so a lower one may have been missed. Only the nearest neighbours are listed, so longer bonds may be left out.", "The remaining notes are on the crystal's structure and ground state.", "The gap in r²SCAN is typically 20 to 30% too narrow, by our tests."], "caution": "Some of these results are doubtful; see the notes after them.", "structure": {"cell": {"a": 6.544, "b": 10.208, "c": 10.259}, "sites": [["Ca", "4a", 0, 0, 0.25], ["In", "8l", 0.0036, 0.2813, 0], ["S", "8k", 0.25, 0.25, 0.1818], ["S", "8l", 0.2117, 0.9292, 0]], "relaxed_in": "r²SCAN", "starting_structure": "a calculated one from the Open Quantum Materials Database"}, "values": {"host_band_gap_eV": 3.11, "stable_charges": null, "transition_levels": [{"charges": "+1/-1", "above_valence_band_eV": null, "below_conduction_band_eV": null}]}, "ground_state": {"method": "r²SCAN", "program": "our DFT code", "energy_above_hull_meV_per_atom": 41, "magnetic_order": "none"}, "notes_on_the_results": {"notes": ["VASP then ran HSE06 on four of the defect's structures and on the perfect cell, with the atoms held. Those are the states that were stable in r²SCAN or might become so, and the hybrid hasn't tested any other charge. The valence-band top is the perfect cell's highest level, moved by r²SCAN's step from its k-point to the true top, and the gap of 3.1 eV is HSE06's by our DFT code.", "As the Fermi level rises through the gap, the defect's charge seems to go from +1 to −1. (+1/−1) isn't settled: at a charge of 0, the study in r²SCAN, with self-interaction taken out, traps its electron, and the hybrid binds it less than that study does, and by under 0.6 eV if at all, on a structure from that study. Whatever that state's energy, the charges +1 and −1 cross 2.34 eV above the valence-band top and 0.77 eV below the conduction-band bottom, so the donor level is at least that deep. The charge of −1 may not be stable at all, since the state at a charge of 0 may lie lower.", "Counting from the valence-band top, the study from r²SCAN's energies, in the same gap, has (+1/−1) at 2.26 eV.", "At a charge of +1, it has 1 S at 1.36 Å. At a charge of −1, it has 1 In at 1.80 Å.", "These further numbers aren't settled. A state at a charge of 0 isn't counted, since a carrier is bound less than in r²SCAN with its self-interaction taken out. If it is counted, then by HSE06's own states, at +1, 0 and −1, the metastable (+1/0) lies 0.42 eV below the conduction-band bottom.", "HSE06 often makes so wide a gap too narrow, by a few tenths of an eV or, in the widest, by over 2 eV, so levels may lie further from one edge or both than is given, and one just inside the true gap may be missed."]}, "run_times": {"this_property": ["Our DFT code, r²SCAN single point (14 atoms, 32 k-points): 16 s on 4 vCPUs (Intel Xeon).", "Our DFT code, HSE06 single point with band energies (14 atoms, 32 k-points, bands at 4 k-points): 4.3 min on 16 vCPUs (Intel Xeon).", "Our DFT code, r²SCAN single point with band energies (14 atoms, 75 k-points, bands at 4 k-points): 28 s on 4 vCPUs (Intel Xeon).", "Our DFT code, r²SCAN DFPT Γ-point phonons, permittivity and Born charges with their ground state (14 atoms, 48 k-points, further k-points of its own for the field's response): 32 s on 16 vCPUs (AMD EPYC).", "pydefect, finite-size charge corrections, 22 runs: 2 to 4 s each on 4 vCPUs, summing to 59 s.", "Its runs, timed or not, include those on the perfect crystal, and the semilocal search for the defect's structures."]}}